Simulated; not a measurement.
{"formula": "KNiIO6", "space_group": "P312", "property": "Seebeck coefficient against doping and temperature", "of": {"carriers": "electrons"}, "method": {"name": "Boltzmann equation at a constant relaxation time, on r²SCAN's bands with spin–orbit coupling", "program": "The DFT code and BoltzTraP2 26.3.1", "known_error": "In our only tests with gaps over 1 eV in r²SCAN, on three oxides and TiCoSb, whose gaps reach 2.2 eV, it fell short of all 14 measured coefficients, typically by a third."}, "notes": ["BoltzTraP2 interpolated the bands from 62 k-points that symmetry leaves distinct, and misses further points near the edges by about 1 meV.", "Each mass is that of one parabolic band with as many electrons and the same conductivity or Seebeck coefficient.", "The values without an axis are for grains of all orientations side by side.", "While one sign of carrier conducts, the coefficient depends on how the relaxation time changes with energy, and not on its length. The second set of values has scattering in proportion to the density of states, which in doped crystals missed measurements by more, nearly always falling short, and sometimes had the wrong sign.", "Doping only moves the Fermi level in the static crystal's bands, which is crude at 10²¹ per cm³. Phonon drag and polarons are left out, and whether the crystal can be so doped or so heated isn't calculated.", "The remaining notes are on the crystal's structure and ground state.", "The gap in r²SCAN is typically 20 to 30% too narrow, by our tests."], "caution": "Some of these results are doubtful; see the notes after them.", "values": {"net_doping_per_cm3": [1e+18, 1e+19, 1e+20, 1e+21], "seebeck_coefficient_microvolt_per_K": {"300 K": [-757, -558, -361, -170], "600 K": [-812, -614, -415, -216], "900 K": [-832, -635, -436, -236]}, "seebeck_coefficient_with_scattering_by_density_of_states_microvolt_per_K": {"300 K": [-699, -501, -307, -138], "600 K": [-801, -602, -405, -215], "900 K": [-838, -641, -443, -247]}, "seebeck_coefficient_by_axis_microvolt_per_K": {"a": {"300 K": [-760, -562, -364, -173], "600 K": [-814, -615, -417, -217], "900 K": [-833, -636, -438, -237]}, "c": {"300 K": [-705, -507, -310, -125], "600 K": [-777, -579, -381, -185], "900 K": [-802, -606, -408, -208]}}, "conductivity_over_relaxation_time_1e18_per_ohm_m_s": {"300 K": [0.0055, 0.055, 0.55, 5.1], "600 K": [0.0043, 0.043, 0.43, 4.1], "900 K": [0.0035, 0.035, 0.35, 3.4]}, "conductivity_over_relaxation_time_by_axis_1e18_per_ohm_m_s": {"a": {"300 K": [0.0078, 0.078, 0.77, 7.3], "600 K": [0.0062, 0.062, 0.62, 5.9], "900 K": [0.0051, 0.051, 0.51, 4.9]}, "c": {"300 K": [0.00098, 0.0098, 0.094, 0.7], "600 K": [0.00054, 0.0054, 0.054, 0.47], "900 K": [0.00039, 0.0038, 0.038, 0.35]}}, "undoped_seebeck_coefficient_microvolt_per_K": {"900 K": -290}, "undoped_seebeck_coefficient_with_scattering_by_density_of_states_microvolt_per_K": {"900 K": -294}, "undoped_seebeck_coefficient_by_axis_microvolt_per_K": {"a": {"900 K": -297}, "c": {"900 K": -125}}, "undoped_conductivity_over_relaxation_time_1e18_per_ohm_m_s": {"900 K": 0.00022}, "undoped_conductivity_over_relaxation_time_by_axis_1e18_per_ohm_m_s": {"a": {"900 K": 0.00032}, "c": {"900 K": 2.7e-05}}, "undoped_carriers_of_each_sign_per_cm3": {"900 K": 3.9e+16}, "fermi_level_above_the_conduction_band_bottom_eV": {"300 K": [-0.16, -0.1, -0.04, 0.03], "600 K": [-0.38, -0.26, -0.14, -0.02], "900 K": [-0.62, -0.44, -0.26, -0.07]}, "conductivity_mass_in_electron_masses": {"300 K": [5.1, 5.1, 5.2, 5.5], "600 K": [6.5, 6.5, 6.5, 6.9], "900 K": [8.0, 8.0, 8.0, 8.4]}, "seebeck_mass_in_electron_masses": {"300 K": [7.7, 7.7, 7.7, 7.4], "600 K": [5.9, 5.9, 5.9, 5.5], "900 K": [4.6, 4.6, 4.6, 4.4]}, "highest_power_factor_over_relaxation_time_1e10_W_per_m_K2_s": {"300 K": 15, "600 K": 19, "900 K": 19}, "doping_at_that_power_factor_per_cm3": {"300 K": 1e+21, "600 K": 1e+21, "900 K": 1e+21}, "seebeck_coefficient_at_that_power_factor_microvolt_per_K": {"300 K": -170, "600 K": -216, "900 K": -236}, "gap_of_these_bands_eV": 1.74}, "structure": {"cell": {"a": 4.954, "c": 6.076}, "sites": [["K", "1a", 0, 0, 0], ["Ni", "1d", "1/3", "2/3", 0.5], ["I", "1f", "2/3", "1/3", 0.5], ["O", "6l", 0.0028, 0.3769, 0.6733]], "relaxed_in": "r²SCAN", "starting_structure": "a calculated one from the Materials Project"}, "ground_state": {"method": "r²SCAN", "program": "dft", "energy_above_hull_meV_per_atom": 0, "magnetic_order": "none"}, "notes_on_the_results": {"notes": ["The electrons are so heavy that they may hop rather than move in bands, which the calculation assumes.", "The bands have a gap of 1.74 eV, against a gap of 1.77 eV without spin–orbit coupling.", "Within 0.3 eV of their bottom, the conduction bands have minima at a point near k = (0.67, −0.33, 0.18) (2 valleys). Here k is in the reciprocal axes of the conventional cell. Valleys with a barrier of under 15 meV between them count as one.", "The undoped values hang on the gap, and the coefficient above all on the assumption that electrons and holes have the same relaxation time. At 900 K they hold only for a perfect crystal, since a real one's defects can outnumber so few carriers. At 900 K the coefficient can be tens of μV/K off, since the sums count no state over 18 kT from the Fermi level. At 300 and 600 K the gap is too wide for the sums to give them.", "The highest power factor is sought among the dopings of 10¹⁷ to 10²¹ per cm³ that give the coefficient the carriers' own sign, and leave the Fermi level within 0.5 eV of the gap. At 300, 600 and 900 K it is still rising at one of those limits."]}, "run_times": {"this_property": ["r²SCAN+SOC single point with band energies, 2 runs (9 atoms, 81 k-points): 12 s (bands at 40 k-points) and 24 s (bands at 46 k-points) on 16 vCPUs (Intel Xeon).", "BoltzTraP2, band interpolation and Boltzmann transport (9 atoms, 18 bands, 62 irreducible k-points): 7 s on 4 vCPUs (AMD EPYC).", "BoltzTraP2, band interpolation and search for valleys (9 atoms, 18 bands, 62 irreducible k-points): 2 s on 4 vCPUs (AMD EPYC).", "Together these used 10 vCPU-minutes."]}}